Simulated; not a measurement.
{"formula": "SbSI", "space_group": "Pnma", "property": "an insulator's quasiparticle gap, with spin–orbit coupling", "method": {"name": "G₀W₀ with spin–orbit coupling, starting from the crystal as relaxed in r²SCAN+rVV10", "program": "dft", "run_in": "G₀W₀ with spin–orbit coupling", "as_run": ["G₀W₀ from r²SCAN, by the DFT code, on the structure that r²SCAN+rVV10 relaxed in the DFT code, with the screening's full dependence on frequency and without phonons. Each band edge is then moved as spin–orbit coupling moves it in r²SCAN."], "by_quantity": ["band gap, least direct gap: G₀W₀ from r²SCAN, plus r²SCAN's shift by spin–orbit coupling"], "in_general": "One step of many-body perturbation theory corrects the band edges, usually r²SCAN's. With elements beyond Ni, each then moves as spin–orbit coupling moves it in r²SCAN. Excitons and phonons are left out. On 23 heavy-atom crystals it missed measured gaps by 0.2 eV on average and 0.9 at worst, mostly too wide. Beyond those, CsF's was 0.8 too narrow. Copper's filled d levels make gaps about 1 eV too narrow, probably partly because our basis is incomplete. The DFT code calculates the quasiparticle levels, and r²SCAN's with and without the coupling. Our own scripts extrapolate the first in plane waves and k-points, interpolate them onto the crystal's denser bands, and add the coupling's effect.", "caveats": ["No parameter was fitted to measurement, but r²SCAN is G₀W₀'s usual start here because it came nearest to measured gaps in tests, which may have included this crystal."]}, "notes": ["G₀W₀ from r²SCAN, by the DFT code, on the structure that r²SCAN+rVV10 relaxed in the DFT code, with the screening's full dependence on frequency and without phonons. Each band edge is then moved as spin–orbit coupling moves it in r²SCAN."], "structure": {"cell": {"a": 8.633, "b": 4.087, "c": 10.227}, "sites": [["Sb", "4c", 0.1176, 0.25, 0.1238], ["S", "4c", 0.346, 0.25, 0.4548], ["I", "4c", 0.0088, 0.25, 0.6731]], "relaxed_in": "r²SCAN+rVV10", "starting_structure": "a measured one from the Crystallography Open Database"}, "values": {"band_gap_by_G₀W₀_plus_r²SCAN's_shift_by_spin–orbit_coupling_in_eV": 2.27, "least_direct_gap_by_G₀W₀_plus_r²SCAN's_shift_by_spin–orbit_coupling_in_eV": 2.38, "excess_of_the_least_direct_gap_over_the_band_gap_by_G₀W₀_plus_r²SCAN's_shift_by_spin–orbit_coupling_in_eV": 0.11}, "notes_on_the_results": {"notes": ["Band gap in G₀W₀, with spin–orbit coupling: 2.27 eV, indirect, from a point near k = (0, 0.2, 0) to a point near k = (0.3, 0, 0.43). The least direct gap is 2.38 eV, at a point near k = (0.21, 0, 0.38). Here k is in the reciprocal axes of the conventional cell. Without the coupling the band gap is 2.48 eV. The steps and the error that follow are of that gap.", "In r²SCAN without rVV10, G₀W₀'s two edge states lie 1.90 eV apart. With bare exact exchange in place of r²SCAN's exchange and correlation they would lie 7.2 eV apart, so screening takes back 4.7 eV. The quasiparticles' weights Z are 0.76 at the top and 0.78 at the bottom.", "Convergence: 20 k-points, with the screening and the empty bands cut off at 100 eV, give an unconverged 2.37 eV. Extrapolating the mesh, from 8 and 20 points, changes that by +0.01 eV. Extrapolating the basis, by runs with harder PAW files and cutoffs of up to 260 eV on a coarser mesh, and by a remainder that is fitted to higher cutoffs in small cells, changes it by +0.10 eV. The numerical error is about ±0.07 eV, mostly from the basis."], "on_the_method": {"caveats": ["The numerical error is about ±0.07 eV, mostly from the basis."], "uncertainty_of_the_calculation": {"band gap": "0.07 eV"}}}, "run_times": {"this_calculation": ["G₀W₀@r²SCAN quasiparticle energies with their ground state, 4 runs (12 atoms): from 2.1 min (2 k-points, 895 bands, 100 eV screening cutoff) to 15 min (2 k-points, 1,825 bands, 165 eV screening cutoff) on 4 vCPUs, summing to 35 min.", "G₀W₀@r²SCAN quasiparticle energies with their ground state, 2 runs (12 atoms): 7.2 min (20 k-points, 895 bands, 100 eV screening cutoff) and 41 min (2 k-points, 3,523 bands, 260 eV screening cutoff) on 16 vCPUs.", "r²SCAN+rVV10 single point with band energies, 2 runs (12 atoms, 36 k-points): 11 s (bands at 8 k-points) and 11 s (bands at 4 k-points) on 4 vCPUs (AMD EPYC).", "r²SCAN single point, 2 runs (12 atoms): 10 s (36 k-points) and 28 s (120 k-points) on 4 vCPUs (Intel Xeon).", "r²SCAN single point with band energies, 2 runs (12 atoms, 36 k-points): 15 s (bands at 68 k-points) and 16 s (bands at 65 k-points) on 16 vCPUs (AMD EPYC).", "r²SCAN single point with band energies, 5 runs (12 atoms, 36 k-points): from 6 s (bands at 3 k-points) to 33 s (bands at 37 k-points) on 4 vCPUs, summing to 1.8 min.", "r²SCAN+SOC single point with band energies (12 atoms, 36 k-points, with a search for the band edges over many further k-points): 15 min on 16 vCPUs (AMD EPYC).", "Together these used 19 vCPU-hours."]}}